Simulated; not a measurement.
{"formula": "C12H18N8O6", "space_group": "P-1", "property": "spin–orbit splittings at the band edges", "method": {"name": "r²SCAN with spin–orbit coupling", "program": "dft", "known_error": "In our tests on 11 semiconductors with no atom heavier than tellurium, r²SCAN's split-off energies were typically 5% under the measured ones (in Carrier and Wei, arXiv:cond-mat/0403409), while its gaps are usually too narrow, and its spin splittings have had only one test against measurement (Sakano et al., arXiv:1205.3005)."}, "notes": ["The bands, and so the gap, were made self-consistent with spin–orbit coupling, with no atom moved.", "The crystal has an inversion, which with time reversal keeps every level twofold, so no band's spins are split.", "Coordinates of k are in the reciprocal axes of the conventional cell.", "The remaining notes are on the crystal's structure and ground state.", "In a crystal of molecules, the gap in r²SCAN+rVV10 was typically 35 to 45% narrower than by G₀W₀ in our tests."], "structure": {"cell": {"a": 4.637, "b": 7.476, "c": 12.053, "alpha": 99.75, "beta": 97.39, "gamma": 110.19}, "sites": [["C", "2i", 0.0345, 0.4143, 0.016], ["C", "2i", 0.189, 0.2092, 0.2579], ["C", "2i", 0.2571, 0.7723, 0.0101], ["C", "2i", 0.3496, 0.2591, 0.3719], ["C", "2i", 0.3778, 0.9702, 0.2073], ["C", "2i", 0.473, 0.8462, 0.6005], ["H", "2i", 0.0436, 0.2881, 0.2328], ["H", "2i", 0.1343, 0.45, 0.1079], ["H", "2i", 0.2088, 0.3875, 0.9695], ["H", "2i", 0.1972, 0.892, 0.9874], ["H", "2i", 0.3322, 0.8203, 0.516], ["H", "2i", 0.3289, 0.0712, 0.6604], ["H", "2i", 0.3293, 0.3727, 0.435], ["H", "2i", 0.4281, 0.7495, 0.9604], ["H", "2i", 0.468, 0.2465, 0.8379], ["O", "2i", 0.0644, 0.5775, 0.3529], ["O", "2i", 0.0999, 0.1844, 0.613], ["O", "2i", 0.2962, 0.4063, 0.7743], ["N", "2i", 0.1107, 0.3396, 0.6786], ["N", "2i", 0.1993, 0.069, 0.177], ["N", "2i", 0.4107, 0.832, 0.1311], ["N", "2i", 0.4619, 0.989, 0.6822]], "relaxed_in": "r²SCAN+rVV10", "starting_structure": "a measured one from the Crystallography Open Database"}, "values": {"r²SCAN_gap_without_the_coupling_eV": 3.1, "r²SCAN_gap_with_the_coupling_eV": 3.1, "valence_top_at": "near k = (−0.5, 0.17, 0.08)", "conduction_bottom_at": "near k = (−0.46, 0.63, 0.21)", "valence_spin_splitting_meV": 0, "valence_spin_splitting_coefficient_α_eV_Å": 0, "conduction_spin_splitting_meV": 0, "conduction_spin_splitting_coefficient_α_eV_Å": 0}, "ground_state": {"method": "r²SCAN+rVV10", "program": "dft", "energy_above_hull_meV_per_atom": 352, "magnetic_order": "none"}, "notes_on_the_results": {"notes": ["Without the coupling, neither edge is a threefold level that lies clear of the other bands, so no split-off energy is given.", "The remaining notes are on the crystal's structure and ground state.", "Its volume ends 8% smaller than in the measured structure from which it began. The calculation leaves out thermal and zero-point expansion."]}, "run_times": {"this_property": ["r²SCAN single point, 2 runs (44 atoms): 6 s (30 k-points) and 13 s (120 k-points) on 16 vCPUs (AMD EPYC).", "r²SCAN single point with band energies, 3 runs (44 atoms, 30 k-points): from 9 s (bands at 30 k-points) to 12 s (bands at 132 k-points) on 16 vCPUs (AMD EPYC), summing to 32 s.", "r²SCAN+SOC single point with band energies (44 atoms, 30 k-points, with a search for the band edges over many further k-points): 13 s on 16 vCPUs (AMD EPYC).", "Together these used 17 vCPU-minutes."]}}